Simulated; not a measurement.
{"formula": "CrSCl", "space_group": "R3m", "property": "band gap", "method": {"name": "HSE06, without phonons or spin–orbit coupling", "program": "dft", "known_error": "In our tests on 44 magnetic insulators of 3d metals, HSE06 missed the measured gap, mostly an edge of absorption, by 0.7 eV on average, and was usually too wide."}, "notes": ["The least direct gap is taken within one spin.", "HSE06's band edges were sought on its k-mesh, at points where the ground state's bands lie at or near their edges, and where its own levels pointed to a narrower gap. So a place that symmetry doesn't fix is usually taken from those bands, and is only rough.", "Excitations within a partly filled d shell can absorb light far below this gap.", "Coordinates of k are in the reciprocal axes of the conventional cell.", "The remaining notes are on the crystal's structure and ground state.", "r²SCAN+rVV10 can choose the wrong magnetic order, or give one to a crystal that really has none."], "caution": "The crystal's structure or ground state is in some doubt; see the notes after the results.", "values": {"band_gap_eV": 2.8, "gap_type": "indirect", "valence_top_at": "Γ", "conduction_bottom_at": "near k = (0.26, 0.26, 0)", "least_direct_gap_eV": 3.26, "least_direct_gap_at": "near k = (0.25, 0, 1)"}, "structure": {"cell": {"a": 3.423, "c": 17.605}, "sites": [["Cr", "3a", 0, 0, 0], ["S", "3a", 0, 0, 0.2629], ["Cl", "3a", 0, 0, 0.7508]], "relaxed_in": "r²SCAN+rVV10", "starting_structure": "a calculated one from the Alexandria database"}, "ground_state": {"method": "r²SCAN+rVV10", "program": "dft", "energy_above_hull_meV_per_atom": 13, "band_gap_eV": 1.84, "magnetic_order": "ferromagnetic", "kind_of_order_is_decided_in_this_method": false}, "notes_on_the_results": {"notes": ["Both edges belong to the majority spin.", "The remaining notes are on the crystal's structure and ground state.", "The crystal's relaxation began in space group Cm with 3 atoms in the primitive cell, and ended within 0.03 Å of the higher symmetry of space group R3m.", "Another structure of this formula, one built by analogy with a form of CrSBr, in space group Pmmn, lies 13 meV per atom below the crystal.", "The magnetic order is undecided, since the lowest states are too close to rank with confidence.", "The gap depends on the order: in r²SCAN+rVV10 and on the same k-points, another state, with opposed spins and no net moment, has a gap that is 0.21 eV wider."]}, "run_times": {"this_property": ["HSE06 single point with band energies (3 atoms, 108 k-points, bands at 11 k-points, spin-polarised): 18 s on 16 vCPUs (Intel Xeon)."]}}